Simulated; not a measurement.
{"material": "F-43m AlAs(110) on Pnma GeSe(100)", "family": "junctions of semiconductors and insulators", "design": {"substrate": "GeSe", "film": "AlAs", "fit": 1}, "method": "One abrupt interface between two stoichiometric slabs in vacuum, at 0 K, with the film strained to the substrate. Indices are on the axes of each space group's standard setting. Each crystal was relaxed beforehand in r²SCAN+rVV10 in VASP. The learned potential PET-MAD ranked its faces and endings, and with D3 chose the arrangement, and but for magnetic metals and some other magnets set the film's thinning and inner displacements and each slab's far face, which DFT holds as they are. r²SCAN+rVV10 in our DFT code (PAW, 480 eV, dipole correction) relaxed up to 6 Å on each side of the interface, and the same atoms of each slab alone, for up to three pairs of endings. The values are those of the pair with the highest work of separation less the cost of its two cuts, which is the potential's less what the bare slabs gain in DFT. Band edges are those of the unstrained bulk crystals in HSE06, plus any spin–orbit shift from r²SCAN in VASP, lined up by the atoms' potentials in each slab's middle, and followed to the interface along any field there.", "check_against_measurements": {"summary": "The valence offsets were compared with published measurements on 103 pairs, whatever face was measured, and the conduction offsets on 40, many of them derived from measured gaps. They were 0.91 and 0.93 eV off (root mean square). Half of the valence offsets were within 0.38 eV, but 19 missed by over 1 eV, and the worst by 3.9 eV. Sorted afterwards, those with a face that is said to be made neutral by a partly filled plane, or with a warning of a field, did no better than predicting no change, and those with a gap of over 6 eV were about 1.2 eV off. The work and the dipole are unchecked. About a fifth of the library was added after this comparison: most of its magnets, ordered alloys and semimetals, every crystal of over 24 atoms, and those with Pr, Nd or a noble gas.", "properties": {"valence offset": {"bar": "missed, with a mean error in a change of 0.92 eV, against a bar of 0.35 and 1.76 for predicting no change", "least_change_taken_as_resolved": "0.95 eV"}, "conduction offset": {"bar": "missed, with a mean error in a change of 0.70 eV, against a bar of 0.35 and 1.42 for predicting no change", "least_change_taken_as_resolved": "0.95 eV"}}}, "known_limit": "Our DFT code often warns that a k-mesh, which is shifted off Γ, lacks the crystal's symmetry. For 107 bulk crystals with that warning, the HSE06 gaps were within 0.1 eV of VASP's. Its effect on the slabs is untested.", "warnings": ["Nothing tests how far the two crystals would react in time, or whether this interface could be grown. Other faces, endings or oxygen contents can give very different values."], "caution": "Some of these results are doubtful; see the notes after them.", "substrate": {"formula": "GeSe", "space_group": "Pnma", "lattice_lengths_A": [10.904, 3.785, 4.571], "face": "(100)", "cells_in_the_ending": 1, "outer_planes_before_relaxing": "GeSe, GeSe at 2.6 Å", "on_the_relaxed_bare_face": "each element's outermost atom lies at a depth of 0.0 Å for Ge and 0.2 Å for Se", "hse06_gap_eV": 1.33, "r2scan_rvv10_gap_without_spin_orbit_coupling_eV": 1.04, "spin_orbit_coupling_included": true, "bare_ionisation_energy_eV": 4.96, "bare_electron_affinity_eV": 3.63}, "film": {"formula": "AlAs", "space_group": "F-43m", "lattice_lengths_A": [5.667, 5.667, 5.667], "face": "(110)", "cells_in_the_ending": 1, "outer_planes_before_relaxing": "AlAs, AlAs at 2.0 Å", "on_the_relaxed_bare_face": "each element's outermost atom lies at a depth of 0.0 Å for As and 0.7 Å for Al", "note": "The lattice lengths are the unstrained crystal's, and the bare levels the strained film's.", "hse06_gap_eV": 1.98, "r2scan_rvv10_gap_without_spin_orbit_coupling_eV": 1.76, "spin_orbit_coupling_included": true, "bare_ionisation_energy_eV": 5.8, "bare_electron_affinity_eV": 3.82}, "fit": "6 cells of AlAs(110) on 8 of GeSe(100), with [1-10] along [01-1], in 138.4 Å² and 268 atoms; the film is strained by +3.1% and −1.5% in the plane and −0.8% along its normal", "values": {"valence_offset_eV": -0.53, "conduction_offset_eV": 0.12, "work_of_separation_J_per_m2": 0.36, "shortest_distance_across_A": 2.67, "interface_dipole_eV": 0.31, "alignment": "between types I and II, as the two conduction edges are nearly level"}, "standard_errors": {}, "definitions": {"valence_offset_eV": "The film's valence edge less the substrate's.", "conduction_offset_eV": "The film's conduction edge less the substrate's.", "work_of_separation_J_per_m2": "The energy to part the interface into two relaxed slabs, with the film still strained.", "shortest_distance_across_A": "The shortest distance between an atom of the substrate and one of the film.", "interface_dipole_eV": "How far joining raises the film's levels against the substrate's, from where a common vacuum level puts them."}, "search": ["the learned potential PET-MAD, with D3's dispersion, relaxed 32 placings, and has a work of separation of 0.31 J/m² for this one", "GeSe ends, before relaxing and in one cell of its face, in GeSe, GeSe at 2.6 Å", "AlAs ends, before relaxing and in one cell of its face, in AlAs, AlAs at 2.0 Å"], "other_endings": [], "bonding": "shortest distance across 2.67 Å (Al–Se, the film's atom first); contacts within 1.17 times their covalent radii and 0.7 Å of both atoms' shortest: Al–Se 1.4 per nm² at 2.67–2.77 Å, As–Ge 1.4 per nm² at 2.67–2.70 Å, Al–Ge 1.4 per nm² at 2.74–2.81 Å", "structure": {"cell_A": [[-7.571, 9.142, 0.0], [-11.356, -4.571, 0.0], [0.0, 0.0, 57.6]], "symbols": "Ge Se Se Ge Ge Se Se Ge Ge Se Se Ge Ge Se Se Ge Ge Se Se Ge Ge Se Se Ge Ge Se Se Ge Ge Se Se Ge Ge Se Se Ge Ge Se Se Ge Ge Se Se Ge Ge Se Se Ge Ge Se Se Ge Ge Se Se Ge Ge Se Se Ge Ge Se Se Ge Ge Se Se Ge Ge Se Se Ge Ge Se Se Ge Ge Se Se Ge Ge Se Se Ge Ge Se Se Ge Ge Se Se Ge Ge Se Se Ge Ge Se Se Ge Ge Se Se Ge Ge Se Se Ge Ge Se Se Ge Ge Se Se Ge Ge Se Se Ge Ge Se Se Ge Ge Se Se Ge Ge Se Se Ge Ge Se Se Ge Ge Se Se Ge Ge Se Se Ge Ge Se Se Ge Ge Se Se Ge Ge Se Se Ge Ge Se Se Ge Al As Al As Al As Al As Al As Al As Al As Al As Al As Al As Al As Al As Al As Al As Al As Al As Al As Al As Al As Al As Al As Al As Al As Al As Al As Al As Al As Al As Al As Al As Al As Al As Al As Al As Al As Al As Al As Al As Al As Al As Al As Al As Al As Al As Al As Al As Al As Al As Al As Al As Al As Al As Al As Al As", "substrate_atoms": 160, "positions_from_the_learned_potential_A": [[-4.74, -1.75, 7.03], [-6.63, -0.03, 7.24], [-12.3, 6.83, 9.51], [-14.2, 5.12, 9.72], [-4.73, -0.53, 12.55], [-6.62, -2.23, 12.82], [-12.3, 4.62, 15.04], [-14.2, 6.33, 15.31], [-4.73, -1.75, 18.0], [-6.62, -0.05, 18.27], [-12.3, 6.81, 20.5], [-14.2, 5.1, 20.76], [-4.73, -0.53, 23.45], [-6.62, -2.23, 23.72], [-12.3, 4.62, 25.95], [-14.2, 6.33, 26.22], [-4.72, -1.69, 29.08], [-6.58, 0.03, 29.17], [-12.34, 6.97, 31.61], [-14.26, 5.5, 31.92], [-8.52, 2.82, 7.03], [-10.41, 4.54, 7.24], [-8.52, 2.26, 9.51], [-10.41, 0.55, 9.72], [-8.52, 4.04, 12.55], [-10.41, 2.34, 12.82], [-8.52, 0.05, 15.04], [-10.41, 1.75, 15.31], [-8.52, 2.82, 18.0], [-10.41, 4.52, 18.27], [-8.52, 2.23, 20.5], [-10.41, 0.53, 20.76], [-8.52, 4.04, 23.45], [-10.41, 2.34, 23.72], [-8.52, 0.05, 25.95], [-10.41, 1.75, 26.22], [-8.54, 2.95, 28.83], [-10.43, 4.58, 29.14], [-8.52, 2.42, 31.3], [-10.26, 0.65, 31.78], [-8.52, 7.39, 7.03], [-2.84, -0.03, 7.24], [-8.52, 6.83, 9.51], [-10.41, 5.12, 9.72], [-8.52, 8.61, 12.55], [-10.41, 6.91, 12.82], [-8.52, 4.62, 15.04], [-10.41, 6.33, 15.31], [-8.52, 7.39, 18.0], [-2.84, -0.05, 18.27], [-8.52, 6.81, 20.5], [-10.41, 5.1, 20.76], [-8.52, 8.61, 23.45], [-10.41, 6.91, 23.72], [-8.52, 4.62, 25.95], [-10.41, 6.33, 26.22], [-8.55, 7.51, 29.08], [-2.91, 0.06, 29.57], [-8.48, 7.01, 31.59], [-10.4, 5.29, 32.08], [-4.74, 2.82, 7.03], [-6.63, 4.54, 7.24], [-4.73, 2.26, 9.51], [-6.63, 0.55, 9.72], [-4.73, 4.04, 12.55], [-6.62, 2.34, 12.82], [-4.73, 0.05, 15.04], [-6.62, 1.75, 15.31], [-4.73, 2.82, 18.0], [-6.62, 4.52, 18.27], [-4.73, 2.23, 20.5], [-6.62, 0.53, 20.76], [-4.73, 4.04, 23.45], [-6.62, 2.34, 23.72], [-4.73, 0.05, 25.95], [-6.62, 1.75, 26.22], [-4.67, 3.06, 29.15], [-6.62, 4.72, 29.26], [-4.74, 2.37, 31.92], [-6.69, 0.58, 31.74], [-16.09, 2.82, 7.03], [-17.98, 4.54, 7.24], [-16.09, 2.26, 9.51], [-6.63, 5.12, 9.72], [-16.09, 4.04, 12.55], [-6.62, 6.91, 12.82], [-4.73, 4.62, 15.04], [-6.62, 6.33, 15.31], [-16.09, 2.82, 18.0], [-17.98, 4.52, 18.27], [-16.09, 2.23, 20.5], [-6.62, 5.1, 20.76], [-16.09, 4.04, 23.45], [-6.62, 6.91, 23.72], [-4.73, 4.62, 25.95], [-6.62, 6.33, 26.22], [-16.08, 2.93, 29.0], [-17.99, 4.59, 29.06], [-16.2, 2.54, 31.49], [-6.61, 5.31, 31.72], [-12.31, -1.75, 7.03], [-14.2, -0.03, 7.24], [-12.3, -2.31, 9.51], [-2.84, 0.55, 9.72], [-12.3, -0.53, 12.55], [-2.84, 2.34, 12.82], [-0.95, 0.05, 15.04], [-2.84, 1.75, 15.31], [-12.3, -1.75, 18.0], [-14.2, -0.05, 18.27], [-12.3, -2.34, 20.5], [-2.84, 0.53, 20.76], [-12.3, -0.53, 23.45], [-2.84, 2.34, 23.72], [-0.95, 0.05, 25.95], [-2.84, 1.75, 26.22], [-12.4, -1.66, 28.99], [-14.18, 0.06, 29.32], [-12.29, -2.25, 31.51], [-2.78, 0.79, 31.99], [-12.31, 2.82, 7.03], [-14.2, 4.54, 7.24], [-12.3, 2.26, 9.51], [-14.2, 0.55, 9.72], [-12.3, 4.04, 12.55], [-14.2, 2.34, 12.82], [-12.3, 0.05, 15.04], [-14.2, 1.75, 15.31], [-12.3, 2.82, 18.0], [-14.2, 4.52, 18.27], [-12.3, 2.23, 20.5], [-14.2, 0.53, 20.76], [-12.3, 4.04, 23.45], [-14.2, 2.34, 23.72], [-12.3, 0.05, 25.95], [-14.2, 1.75, 26.22], [-12.25, 2.96, 29.29], [-14.17, 4.64, 29.57], [-12.16, 2.37, 32.08], [-14.36, 0.95, 32.37], [-8.52, -1.75, 7.03], [-10.41, -0.03, 7.24], [-8.52, -2.31, 9.51], [-10.41, -4.02, 9.72], [-8.52, -0.53, 12.55], [-10.41, -2.23, 12.82], [-16.09, 4.62, 15.04], [-10.41, -2.82, 15.31], [-8.52, -1.75, 18.0], [-10.41, -0.05, 18.27], [-8.52, -2.34, 20.5], [-10.41, -4.04, 20.76], [-8.52, -0.53, 23.45], [-10.41, -2.23, 23.72], [-16.09, 4.62, 25.95], [-10.41, -2.82, 26.22], [-8.54, -1.61, 28.97], [-10.49, 0.06, 29.3], [-8.58, -2.16, 31.5], [-10.42, -4.07, 31.75], [-12.58, 1.6, 49.89], [-7.81, 3.13, 50.57], [-8.77, 2.27, 48.48], [-11.15, 2.84, 48.37], [-12.26, 1.87, 46.38], [-7.71, 3.2, 46.42], [-8.78, 2.26, 44.41], [-11.16, 2.84, 44.41], [-12.25, 1.88, 42.42], [-7.69, 3.22, 42.42], [-8.78, 2.26, 40.44], [-11.16, 2.84, 40.44], [-12.24, 1.88, 38.45], [-7.66, 3.23, 38.49], [-8.71, 2.28, 36.49], [-11.07, 2.9, 36.5], [-12.27, 1.81, 34.7], [-7.79, 3.11, 34.42], [-10.06, -1.44, 49.89], [-5.29, 0.08, 50.57], [-6.24, -0.78, 48.48], [-8.63, -0.2, 48.37], [-9.74, -1.18, 46.38], [-5.19, 0.15, 46.42], [-6.26, -0.79, 44.41], [-8.64, -0.21, 44.41], [-9.73, -1.17, 42.42], [-5.17, 0.17, 42.42], [-6.26, -0.79, 40.44], [-8.64, -0.21, 40.44], [-9.74, -1.18, 38.48], [-5.16, 0.15, 38.46], [-6.26, -0.85, 36.5], [-8.61, -0.19, 36.52], [-10.0, -1.33, 34.91], [-5.36, 0.03, 34.47], [-5.64, 2.36, 49.89], [-12.23, -0.68, 50.57], [-13.18, -1.54, 48.48], [-4.21, 3.61, 48.37], [-5.32, 2.63, 46.38], [-12.13, -0.61, 46.42], [-13.2, -1.55, 44.41], [-4.22, 3.6, 44.41], [-5.31, 2.64, 42.42], [-12.11, -0.59, 42.42], [-13.2, -1.55, 40.44], [-4.22, 3.6, 40.44], [-5.29, 2.62, 38.44], [-12.11, -0.58, 38.47], [-13.17, -1.51, 36.46], [-4.21, 3.56, 36.41], [-5.47, 2.43, 34.61], [-12.21, -0.59, 34.44], [-15.11, 4.65, 49.89], [-10.33, 6.18, 50.57], [-11.29, 5.31, 48.48], [-13.67, 5.89, 48.37], [-14.78, 4.91, 46.38], [-10.23, 6.25, 46.42], [-11.3, 5.31, 44.41], [-13.68, 5.89, 44.41], [-14.77, 4.93, 42.42], [-10.21, 6.27, 42.42], [-11.3, 5.31, 40.44], [-13.68, 5.89, 40.44], [-14.78, 4.91, 38.43], [-10.22, 6.28, 38.44], [-11.33, 5.34, 36.45], [-13.72, 5.84, 36.38], [-14.88, 4.78, 34.45], [-10.2, 6.31, 34.5], [-3.12, -0.68, 49.89], [-9.7, -3.73, 50.57], [-18.23, 4.55, 48.48], [-1.69, 0.56, 48.37], [-2.8, -0.42, 46.38], [-9.6, -3.66, 46.42], [-18.24, 4.54, 44.41], [-1.7, 0.55, 44.41], [-2.79, -0.41, 42.42], [-9.58, -3.64, 42.42], [-18.24, 4.54, 40.44], [-1.7, 0.55, 40.44], [-2.78, -0.39, 38.42], [-9.6, -3.65, 38.44], [-18.26, 4.56, 36.43], [-1.71, 0.58, 36.39], [-3.0, -0.39, 34.49], [-9.65, -3.67, 34.42], [-8.17, 5.41, 49.89], [-14.75, 2.37, 50.57], [-15.71, 1.5, 48.48], [-6.73, 6.65, 48.37], [-7.84, 5.67, 46.38], [-14.65, 2.44, 46.42], [-15.72, 1.5, 44.41], [-6.74, 6.65, 44.41], [-7.83, 5.69, 42.42], [-14.63, 2.46, 42.42], [-15.72, 1.5, 40.44], [-6.74, 6.65, 40.44], [-7.85, 5.69, 38.48], [-14.62, 2.45, 38.46], [-15.71, 1.43, 36.51], [-6.69, 6.67, 36.52], [-8.02, 5.41, 34.98], [-14.61, 2.37, 34.57]], "relaxed_positions_A": [[-4.74, -1.75, 7.03], [-6.63, -0.03, 7.24], [-12.3, 6.83, 9.51], [-14.2, 5.12, 9.72], [-4.73, -0.53, 12.55], [-6.62, -2.23, 12.82], [-12.3, 4.62, 15.04], [-14.2, 6.33, 15.31], [-4.73, -1.75, 18.0], [-6.62, -0.05, 18.27], [-12.3, 6.81, 20.5], [-14.2, 5.1, 20.76], [-4.73, -0.53, 23.45], [-6.62, -2.23, 23.72], [-12.3, 4.62, 25.95], [-14.2, 6.33, 26.22], [-4.72, -1.7, 29.06], [-6.58, 0.03, 29.19], [-12.32, 6.97, 31.59], [-14.24, 5.46, 31.9], [-8.52, 2.82, 7.03], [-10.41, 4.54, 7.24], [-8.52, 2.26, 9.51], [-10.41, 0.55, 9.72], [-8.52, 4.04, 12.55], [-10.41, 2.34, 12.82], [-8.52, 0.05, 15.04], [-10.41, 1.75, 15.31], [-8.52, 2.82, 18.0], [-10.41, 4.52, 18.27], [-8.52, 2.23, 20.5], [-10.41, 0.53, 20.76], [-8.52, 4.04, 23.45], [-10.41, 2.34, 23.72], [-8.52, 0.05, 25.95], [-10.41, 1.75, 26.22], [-8.52, 2.96, 28.78], [-10.43, 4.6, 29.15], [-8.5, 2.4, 31.24], [-10.24, 0.65, 31.77], [-8.52, 7.39, 7.03], [-2.84, -0.03, 7.24], [-8.52, 6.83, 9.51], [-10.41, 5.12, 9.72], [-8.52, 8.61, 12.55], [-10.41, 6.91, 12.82], [-8.52, 4.62, 15.04], [-10.41, 6.33, 15.31], [-8.52, 7.39, 18.0], [-2.84, -0.05, 18.27], [-8.52, 6.81, 20.5], [-10.41, 5.1, 20.76], [-8.52, 8.61, 23.45], [-10.41, 6.91, 23.72], [-8.52, 4.62, 25.95], [-10.41, 6.33, 26.22], [-8.54, 7.52, 29.05], [-2.9, 0.05, 29.57], [-8.49, 6.98, 31.57], [-10.39, 5.26, 32.01], [-4.74, 2.82, 7.03], [-6.63, 4.54, 7.24], [-4.73, 2.26, 9.51], [-6.63, 0.55, 9.72], [-4.73, 4.04, 12.55], [-6.62, 2.34, 12.82], [-4.73, 0.05, 15.04], [-6.62, 1.75, 15.31], [-4.73, 2.82, 18.0], [-6.62, 4.52, 18.27], [-4.73, 2.23, 20.5], [-6.62, 0.53, 20.76], [-4.73, 4.04, 23.45], [-6.62, 2.34, 23.72], [-4.73, 0.05, 25.95], [-6.62, 1.75, 26.22], [-4.66, 3.05, 29.15], [-6.61, 4.69, 29.25], [-4.74, 2.35, 31.92], [-6.72, 0.58, 31.72], [-16.09, 2.82, 7.03], [-17.98, 4.54, 7.24], [-16.09, 2.26, 9.51], [-6.63, 5.12, 9.72], [-16.09, 4.04, 12.55], [-6.62, 6.91, 12.82], [-4.73, 4.62, 15.04], [-6.62, 6.33, 15.31], [-16.09, 2.82, 18.0], [-17.98, 4.52, 18.27], [-16.09, 2.23, 20.5], [-6.62, 5.1, 20.76], [-16.09, 4.04, 23.45], [-6.62, 6.91, 23.72], [-4.73, 4.62, 25.95], [-6.62, 6.33, 26.22], [-16.07, 2.93, 28.98], [-17.99, 4.59, 29.03], [-16.18, 2.53, 31.47], [-6.6, 5.3, 31.72], [-12.31, -1.75, 7.03], [-14.2, -0.03, 7.24], [-12.3, -2.31, 9.51], [-2.84, 0.55, 9.72], [-12.3, -0.53, 12.55], [-2.84, 2.34, 12.82], [-0.95, 0.05, 15.04], [-2.84, 1.75, 15.31], [-12.3, -1.75, 18.0], [-14.2, -0.05, 18.27], [-12.3, -2.34, 20.5], [-2.84, 0.53, 20.76], [-12.3, -0.53, 23.45], [-2.84, 2.34, 23.72], [-0.95, 0.05, 25.95], [-2.84, 1.75, 26.22], [-12.39, -1.66, 28.97], [-14.18, 0.08, 29.35], [-12.28, -2.25, 31.49], [-2.76, 0.76, 31.98], [-12.31, 2.82, 7.03], [-14.2, 4.54, 7.24], [-12.3, 2.26, 9.51], [-14.2, 0.55, 9.72], [-12.3, 4.04, 12.55], [-14.2, 2.34, 12.82], [-12.3, 0.05, 15.04], [-14.2, 1.75, 15.31], [-12.3, 2.82, 18.0], [-14.2, 4.52, 18.27], [-12.3, 2.23, 20.5], [-14.2, 0.53, 20.76], [-12.3, 4.04, 23.45], [-14.2, 2.34, 23.72], [-12.3, 0.05, 25.95], [-14.2, 1.75, 26.22], [-12.22, 2.95, 29.24], [-14.15, 4.62, 29.54], [-12.18, 2.34, 32.07], [-14.35, 0.87, 32.29], [-8.52, -1.75, 7.03], [-10.41, -0.03, 7.24], [-8.52, -2.31, 9.51], [-10.41, -4.02, 9.72], [-8.52, -0.53, 12.55], [-10.41, -2.23, 12.82], [-16.09, 4.62, 15.04], [-10.41, -2.82, 15.31], [-8.52, -1.75, 18.0], [-10.41, -0.05, 18.27], [-8.52, -2.34, 20.5], [-10.41, -4.04, 20.76], [-8.52, -0.53, 23.45], [-10.41, -2.23, 23.72], [-16.09, 4.62, 25.95], [-10.41, -2.82, 26.22], [-8.52, -1.62, 28.97], [-10.48, 0.05, 29.3], [-8.57, -2.18, 31.49], [-10.42, -4.05, 31.7], [-12.58, 1.59, 49.88], [-7.81, 3.12, 50.56], [-8.77, 2.26, 48.47], [-11.15, 2.83, 48.36], [-12.26, 1.86, 46.38], [-7.71, 3.19, 46.41], [-8.78, 2.25, 44.41], [-11.16, 2.83, 44.41], [-12.25, 1.87, 42.42], [-7.69, 3.21, 42.42], [-8.78, 2.25, 40.43], [-11.16, 2.83, 40.43], [-12.24, 1.88, 38.43], [-7.67, 3.22, 38.48], [-8.72, 2.28, 36.47], [-11.09, 2.89, 36.47], [-12.31, 1.8, 34.68], [-7.8, 3.12, 34.38], [-10.06, -1.45, 49.88], [-5.28, 0.07, 50.56], [-6.24, -0.79, 48.47], [-8.62, -0.21, 48.36], [-9.74, -1.19, 46.38], [-5.18, 0.14, 46.41], [-6.26, -0.8, 44.41], [-8.63, -0.22, 44.41], [-9.72, -1.18, 42.42], [-5.16, 0.16, 42.42], [-6.26, -0.8, 40.43], [-8.63, -0.22, 40.43], [-9.74, -1.18, 38.46], [-5.16, 0.15, 38.46], [-6.25, -0.84, 36.48], [-8.61, -0.19, 36.49], [-10.01, -1.34, 34.88], [-5.35, 0.02, 34.44], [-5.64, 2.35, 49.88], [-12.22, -0.69, 50.56], [-13.18, -1.55, 48.47], [-4.21, 3.6, 48.36], [-5.32, 2.62, 46.38], [-12.12, -0.62, 46.41], [-13.2, -1.56, 44.41], [-4.22, 3.59, 44.41], [-5.31, 2.63, 42.42], [-12.1, -0.6, 42.42], [-13.2, -1.56, 40.43], [-4.22, 3.59, 40.43], [-5.3, 2.62, 38.43], [-12.11, -0.59, 38.46], [-13.18, -1.51, 36.44], [-4.22, 3.55, 36.39], [-5.49, 2.42, 34.59], [-12.22, -0.6, 34.41], [-15.1, 4.64, 49.88], [-10.33, 6.17, 50.56], [-11.29, 5.3, 48.47], [-13.67, 5.88, 48.36], [-14.78, 4.9, 46.38], [-10.23, 6.24, 46.41], [-11.3, 5.3, 44.41], [-13.68, 5.88, 44.41], [-14.77, 4.92, 42.42], [-10.21, 6.26, 42.42], [-11.3, 5.3, 40.43], [-13.68, 5.88, 40.43], [-14.78, 4.9, 38.42], [-10.22, 6.27, 38.44], [-11.33, 5.33, 36.44], [-13.71, 5.83, 36.38], [-14.9, 4.77, 34.47], [-10.21, 6.3, 34.47], [-3.12, -0.69, 49.88], [-9.7, -3.74, 50.56], [-18.23, 4.54, 48.47], [-1.68, 0.55, 48.36], [-2.8, -0.43, 46.38], [-9.6, -3.67, 46.41], [-18.24, 4.53, 44.41], [-1.69, 0.54, 44.41], [-2.79, -0.42, 42.42], [-9.58, -3.65, 42.42], [-18.24, 4.53, 40.43], [-1.69, 0.54, 40.43], [-2.78, -0.4, 38.41], [-9.59, -3.65, 38.44], [-18.26, 4.56, 36.42], [-1.71, 0.59, 36.39], [-2.99, -0.41, 34.52], [-9.67, -3.68, 34.4], [-8.16, 5.4, 49.88], [-14.75, 2.36, 50.56], [-15.71, 1.49, 48.47], [-6.73, 6.64, 48.36], [-7.84, 5.66, 46.38], [-14.65, 2.43, 46.41], [-15.72, 1.49, 44.41], [-6.74, 6.64, 44.41], [-7.83, 5.68, 42.42], [-14.63, 2.45, 42.42], [-15.72, 1.49, 40.43], [-6.74, 6.64, 40.43], [-7.85, 5.67, 38.47], [-14.62, 2.44, 38.45], [-15.71, 1.43, 36.49], [-6.7, 6.67, 36.5], [-8.01, 5.42, 34.94], [-14.65, 2.35, 34.52]], "largest_force_eV_per_A": 0.058}, "notes_on_the_results": {"warnings": ["The calculated cell of GeSe differs in shape from its measured one by over 5%, so the fit and the strains may not be the real crystal's."]}, "run_times": ["structure search with the learned potential PET-MAD and D3 (268 atoms): 504 s on 16 vCPUs (AMD EPYC).", "r²SCAN+rVV10 potentials and edges of a bulk crystal in our DFT code, 2 runs (2 to 8 atoms): 4 to 7 s each on 16 vCPUs (AMD EPYC).", "HSE06 band edges of a bulk crystal in our DFT code, 2 runs (2 to 8 atoms): 6 to 10 s each on 16 vCPUs (AMD EPYC).", "r²SCAN+rVV10 relaxation of a slab in our DFT code, 3 runs (108 to 268 atoms): 109 to 1,303 s each on 16 vCPUs (AMD EPYC).", "r²SCAN+rVV10 single point of a slab in our DFT code, 3 runs (108 to 268 atoms): 61 to 545 s each on 16 vCPUs (AMD EPYC, Intel Xeon)."]}